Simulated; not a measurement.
{"formula": "Ca2V(HPO4)2(PO4)·H2O", "space_group": "C2/c", "property": "relaxed structure and formation energy", "method": {"name": "r²SCAN+U (U = 1 eV on V)", "program": "dft", "known_error": "On oxides and halides with a U in our tests, it missed measured formation enthalpies by 0.03 eV per atom and volumes by 1% on average. Its competing phases and elements may have used one too. Put on one zero, their energies agreed within 0.13 meV per atom in nine of ten, but about one magnetic run in fifty ended in another state."}, "notes": ["The hull is built from a list of measured and predicted phases of these elements, in the same method. Most of those were relaxed by a learned potential and then loosely by DFT, which in a few left the potential's cell as it was.", "The energies of the metals with a U, and of O₂, F₂ and Cl₂, each have a shift that is fitted to measured formation enthalpies.", "A label such as H1 counts that element's sites, in the structure's order.", "Our list of phases has no other structure of this formula, so none was compared.", "In our tests on oxides, the gap in r²SCAN with a U missed measured ones by 0.5 eV on average, and was about as often too wide as too narrow.", "r²SCAN+U can choose the wrong magnetic order, or give one to a crystal that really has none."], "caution": "Some of these results are doubtful; see the notes after them.", "structure": {"cell": {"a": 7.499, "b": 15.507, "c": 9.109, "beta": 113.15}, "sites": [["Ca", "8f", 0.2277, 0.0089, 0.937], ["V", "4c", 0.25, 0.25, 0], ["H", "8f", 0.0785, 0.1362, 0.2115], ["H", "8f", 0.1156, 0.3052, 0.4521], ["P", "4e", 0, 0.6035, 0.25], ["P", "8f", 0.1714, 0.1515, 0.6507], ["O", "4e", 0, 0.0998, 0.25], ["O", "8f", 0.0396, 0.2238, 0.5524], ["O", "8f", 0.0357, 0.452, 0.6272], ["O", "8f", 0.0874, 0.0606, 0.6194], ["O", "8f", 0.1571, 0.3558, 0.4083], ["O", "8f", 0.1869, 0.3433, 0.8416], ["O", "8f", 0.2524, 0.334, 0.1683]], "relaxed_in": "r²SCAN+U (U = 1 eV on V)", "before_relaxation": {"source": "a measured one from the Crystallography Open Database", "space_group": "C2/c", "cell": {"a": 7.531, "b": 15.522, "c": 9.149, "beta": 113.52}, "sites": [["Ca", "8f", 0.2282, 0.009, 0.9368], ["V", "4c", 0.25, 0.25, 0], ["H", "8f", 0.073, 0.1321, 0.2256], ["H", "8f", 0.0931, 0.3135, 0.4102], ["P", "4e", 0, 0.6026, 0.25], ["P", "8f", 0.1703, 0.1516, 0.6518], ["O", "4e", 0, 0.1006, 0.25], ["O", "8f", 0.0345, 0.2225, 0.5546], ["O", "8f", 0.0375, 0.4528, 0.6293], ["O", "8f", 0.0872, 0.0609, 0.6212], ["O", "8f", 0.1626, 0.3552, 0.4096], ["O", "8f", 0.1848, 0.3442, 0.8433], ["O", "8f", 0.2478, 0.3333, 0.1678]]}}, "values": {"formation_energy_eV_per_atom": -2.448, "energy_above_hull_meV_per_atom": 6, "band_gap_eV": 1.74, "gap_is_direct": true, "least_direct_gap_eV": 1.74, "density_g_per_cm3": 2.97, "volume_Å3_per_atom": 10.59, "magnetic_order": "ferromagnetic", "kind_of_order_is_decided_in_this_method": false, "net_moment_μB_per_formula_unit": 2.0, "dimensions_of_bonding": 3, "is_polar": false, "nearest_neighbours_Å": {"H–O": 0.98, "P–O": 1.52, "V–O": 1.97, "Ca–O": 2.26}, "neighbours": {"Ca": "9 O at 2.26 to 2.95 Å", "V": "6 O (2 at 1.97, 2 at 2.01 and 2 at 2.07 Å) [VO₆ octahedron]", "H1": "1 O at 0.98 Å, facing 1 O at 2.02 Å (O–H···O 152°)", "H2": "1 O at 0.98 Å, facing 1 O at 1.78 Å (O–H···O 172°)", "P1 and P2": "4 O at 1.52 to 1.58 Å", "O1": "2 H at 0.98 Å (109° apart) and 2 Ca at 2.52 Å (Ca–O–Ca 96°)", "O2": "1 P at 1.53 Å and 1 V at 2.07 Å (P–O–V 131°)", "O3": "1 P at 1.52 Å and 2 Ca at 2.26 and 2.36 Å", "O4": "1 P at 1.53 Å and 3 Ca (1 at 2.35, 1 at 2.53 and 1 at 2.78 Å)", "O5": "1 H at 0.98 Å, 1 P at 1.58 Å and 1 Ca at 2.72 Å", "O6 and O7": "1 P at 1.53 to 1.56 Å, 1 V at 1.97 to 2.01 Å (P–O–V 134 to 143°) and 1 Ca at 2.64 to 2.95 Å"}, "shortest_distances_of_other_pairs_Å": {"Ca–P": 3.14, "Ca–Ca": 3.76, "Ca–V": 3.78}, "lowest_mixture_of_other_formulas": [{"formula": "CaHPO4", "space_group": "P1", "share_of_atoms": 0.609, "formation_energy_eV_per_atom": -2.676, "structure_is_from": "the Materials Project"}, {"formula": "VPO4·H2O", "space_group": "C2/c", "share_of_atoms": 0.391, "formation_energy_eV_per_atom": -2.11, "structure_is_by_analogy": true}], "energy_above_that_mixture_meV_per_atom": 6}, "measured": ["Measured at 296 K: a = 7.531 Å, b = 15.522 Å, c = 9.149 Å and β = 113.52° (Lii et al., Inorganic Chemistry, 1992; COD 4345038). The relaxed volume is 0.7% smaller. In the measured cell, the relaxed fractional coordinates put every atom but H within 0.06 Å of its measured place, and every H within 0.38 Å. A measured place of H is often rough, above all where it was found with X-rays, which hardly see H and put it too near the atom that it is bonded to.", "Measured: volume 10.66 Å³/atom (296 K, diffraction)."], "notes_on_the_results": {"notes": ["DFT reaches this structure both by itself and after a learned potential has taken the relaxation's first steps. No distortion of lower symmetry was looked for, except any that an order of spins or orbitals brings, so the crystal may be unstable against one.", "Through its 9 O, Ca shares a face with 1 Ca, edges with 2 Ca, 1 V and 3 P, and corners with 2 Ca and 2 P. Through its 6 O, V shares edges with 2 Ca, and corners with 6 P. Through its 4 O, P1 shares edges with 2 Ca, and corners with 2 Ca and 2 V. Through its 4 O, P2 shares edges with 2 Ca, and corners with 1 Ca and 2 V.", "The formation energy is relative to fcc Ca, V's fitted energy, H₂ molecules, black P (measured enthalpies usually start from red P or else from white P, which lies higher) and O₂'s fitted energy.", "The relaxed crystal is itself among the listed phases, one from the Materials Project, and the Materials Project or the COD lists a sample in its space group.", "The magnetic order is undecided, since the lowest states are too close to rank with confidence.", "Occupations of the d shells' natural orbitals, out of 1 for each spin, with U = 1 eV on V: V, majority 0.99 × 2, 0.25, 0.19, 0.13 and minority 0.21, 0.18, 0.10, 0.06 × 2.", "The electrons with a U may settle in several states, and this is the lowest that a search found in this cell.", "The band gap is direct, at the zone-boundary point k = (0, 1, 0). Both edges of the gap belong to the majority spin. Here k is in the reciprocal axes of the conventional cell."]}, "run_times": {"relaxation_and_ground_state": ["The learned potential PET-OMat, first guess at the structure, which DFT may not use (46 atoms): 14 s on 4 vCPUs (AMD EPYC).", "r²SCAN+U single point, 22 runs: from 8 s (46 atoms, 3×3×3 k-mesh, light settings) to 99 s (92 atoms, 40 k-points, spin-polarised) on 16 vCPUs (AMD EPYC), summing to 12 min.", "r²SCAN+U search for the lowest filling of the orbitals, 3 runs (46 atoms, 8 k-points, spin-polarised, light settings): 50 s to 13 min each on 4 vCPUs (AMD EPYC), summing to 27 min.", "r²SCAN+U relaxation, 2 runs (46 atoms, spin-polarised): 22 s (20 k-points, 8 steps) and 77 s (3×3×3 k-mesh, 10 steps) on 16 vCPUs (AMD EPYC).", "r²SCAN+U single point with band energies, 2 runs (46 atoms, 80 k-points, spin-polarised): 41 s (bands at 21 k-points) and 85 s (bands at 64 k-points) on 16 vCPUs (AMD EPYC).", "Together these used 6.0 vCPU-hours."]}}